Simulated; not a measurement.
{"formula": "C10H9BrN2O3", "space_group": "P-1", "property": "effective masses", "method": {"name": "r²SCAN+rVV10 without spin–orbit coupling or phonons, as the bare bands' conductivity masses, averaged over each edge's carriers at 300 K", "program": "The DFT code and BoltzTraP2 26.3.1"}, "notes": ["A carrier's mass is the harmonic mean over directions.", "The distance to the next band is the least at one k-point, among the states within 0.1 eV of the edge.", "Values are capped at 50 mₑ. A heavier mass is only rough, and the interpolation's noise can make it far too light.", "Coordinates of k are in the reciprocal axes of the conventional cell.", "The remaining notes are on the crystal's structure and ground state.", "In a crystal of molecules, the gap in r²SCAN+rVV10 was typically 35 to 45% narrower than by G₀W₀ in our tests."], "values": {"electron_mass_mₑ": 6.9, "electron_masses_by_direction_mₑ": {"at 3° from [10−1]": 2.8, "at 27° from a": 14, "at 3° from the normal to the ac plane": "over 50"}, "electron_density_of_states_mass_mₑ": 9.3, "effective_density_of_conduction_states_at_300_K_per_cm3": 7.1e+20, "conduction_bottom_at": "zone-boundary point k = (0.5, 0, 0)", "distance_to_the_next_conduction_band_eV": 0.01, "hole_mass_mₑ": 3.3, "hole_masses_by_direction_mₑ": {"at 8° from [10−1]": 1.7, "at 13° from b": 3.3, "at 29° from [1−11]": "over 50"}, "hole_density_of_states_mass_mₑ": 5.9, "effective_density_of_valence_states_at_300_K_per_cm3": 3.6e+20, "valence_top_at": "zone-boundary point k = (0.5, 0.5, 0)", "distance_to_the_next_valence_band_eV": 0.34}, "structure": {"cell": {"a": 6.954, "b": 6.807, "c": 11.019, "alpha": 77.06, "beta": 86.83, "gamma": 78.32}, "sites": [["C", "2i", 0.01, 0.2466, 0.0521], ["C", "2i", 0.0559, 0.7132, 0.7368], ["C", "2i", 0.0771, 0.2419, 0.1698], ["C", "2i", 0.0893, 0.7432, 0.3766], ["C", "2i", 0.1269, 0.1865, 0.6399], ["C", "2i", 0.1907, 0.7047, 0.9732], ["C", "2i", 0.2155, 0.17, 0.7596], ["C", "2i", 0.2551, 0.6635, 0.7629], ["C", "2i", 0.3232, 0.6596, 0.8801], ["C", "2i", 0.4305, 0.1083, 0.7756], ["H", "2i", 0.0023, 0.7202, 0.6451], ["H", "2i", 0.1182, 0.5813, 0.4254], ["H", "2i", 0.1408, 0.831, 0.4352], ["H", "2i", 0.1708, 0.7565, 0.2893], ["H", "2i", 0.2324, 0.1991, 0.1902], ["H", "2i", 0.2422, 0.7064, 0.0638], ["H", "2i", 0.296, 0.1533, 0.981], ["H", "2i", 0.4795, 0.6231, 0.898], ["H", "2i", 0.4381, 0.0764, 0.6097], ["O", "2i", 0.2315, 0.1444, 0.5501], ["O", "2i", 0.4662, 0.9453, 0.3199], ["O", "2i", 0.4892, 0.8954, 0.1271], ["N", "2i", 0.0914, 0.2135, 0.8493], ["N", "2i", 0.149, 0.2018, 0.9603], ["Br", "2i", 0.4413, 0.6016, 0.638]], "relaxed_in": "r²SCAN+rVV10", "starting_structure": "a measured one from the Crystallography Open Database"}, "ground_state": {"method": "r²SCAN+rVV10", "program": "dft", "energy_above_hull_meV_per_atom": 301, "magnetic_order": "none"}, "notes_on_the_results": {"notes": ["The conduction band comes within 0.02 eV of its bottom at the zone-boundary point k = (0.5, 0.5, 0) too.", "Electrons, whose edge lies at the zone-boundary point k = (0.5, 0, 0): 2.80 mₑ at 3° from [10−1], 14.3 at 27° from a and 150 at 3° from the normal to the ac plane, with a harmonic mean of 6.91. Their band comes within 0.02 eV of that edge at the zone-boundary point k = (0.5, 0.5, 0), where the gap counts as direct. Their density-of-states mass, with all bands and valleys, is 9.30 mₑ. At the edge's own wavevector, the next band lies 0.06 eV higher. Among the states within 0.1 eV of the edge, that vertical distance falls to about 0.01 eV.", "Holes, whose edge lies at the zone-boundary point k = (0.5, 0.5, 0): 1.67 mₑ at 8° from [10−1], 3.27 at 13° from b and 290 at 29° from [1−11], with a harmonic mean of 3.31. Their density-of-states mass, with all bands and valleys, is 5.93 mₑ. At the edge's own wavevector, the next band lies 0.53 eV lower. Among the states within 0.1 eV of the edge, that vertical distance falls to about 0.34 eV.", "The remaining notes are on the crystal's structure and ground state.", "Its volume ends 8% smaller than in the measured structure from which it began. The calculation leaves out thermal and zero-point expansion."], "on_the_method": {"known_error": "We have no test on crystals of molecules or on bands as narrow as its electrons' and holes', whose masses depend strongly on the functional, and whose real carriers often hop as small polarons."}}, "run_times": {"this_property": ["r²SCAN+rVV10 single point with band energies, 6 runs (50 atoms, 24 k-points): from 11 s (bands at 55 k-points) to 62 s (bands at 320 k-points) on 16 vCPUs, summing to 3.2 min.", "BoltzTraP2, band interpolation and Boltzmann transport (50 atoms, 4 bands, 593 irreducible k-points): 4 s on 4 vCPUs (AMD EPYC).", "Together these used 52 vCPU-minutes."]}}